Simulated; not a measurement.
{"formula": "SrLaCuS3", "space_group": "Cmcm", "property": "spin–orbit splittings at the band edges", "method": {"name": "r²SCAN with spin–orbit coupling", "program": "dft", "known_error": "In our tests on 11 semiconductors with no atom heavier than tellurium, r²SCAN's split-off energies were typically 5% under the measured ones (in Carrier and Wei, arXiv:cond-mat/0403409), while its gaps are usually too narrow, and its spin splittings have had only one test against measurement (Sakano et al., arXiv:1205.3005)."}, "notes": ["The bands, and so the gap, were made self-consistent with spin–orbit coupling, with no atom moved.", "The crystal has an inversion, which with time reversal keeps every level twofold, so no band's spins are split.", "Coordinates of k are in the reciprocal axes of the conventional cell.", "The remaining notes are on the crystal's structure and ground state.", "r²SCAN puts Cu's and Ag's filled d levels too high, so such a compound's gap is typically 0.6 to 1.1 eV too narrow, and can close."], "caution": "The crystal's structure or ground state is in some doubt; see the notes after the results.", "values": {"r²SCAN_gap_without_the_coupling_eV": 1.69, "r²SCAN_gap_with_the_coupling_eV": 1.68, "valence_top_at": "Γ", "conduction_bottom_at": "zone-boundary point k = (0, 1, 0)", "valence_spin_splitting_meV": 0, "valence_spin_splitting_coefficient_α_eV_Å": 0, "conduction_spin_splitting_meV": 0, "conduction_spin_splitting_coefficient_α_eV_Å": 0}, "measured": ["Measured on SrLaCuS3 (alloy, Pnma): band gap 1.86 eV (diffuse reflectance)."], "structure": {"cell": {"a": 4.055, "b": 12.969, "c": 10.869}, "sites": [["Sr", "4c", 0, 0.2509, 0.25], ["La", "4a", 0, 0, 0], ["Cu", "4c", 0, 0.5278, 0.25], ["S", "4c", 0, 0.9242, 0.25], ["S", "8f", 0, 0.3598, 0.5833]], "relaxed_in": "r²SCAN", "starting_structure": "a calculated one from the Open Quantum Materials Database"}, "ground_state": {"method": "r²SCAN", "program": "dft", "energy_above_hull_meV_per_atom": 33, "magnetic_order": "none"}, "notes_on_the_results": {"notes": ["Without the coupling, the valence edge at Γ has three levels within 38 meV. With it, the second pair of levels there lies 29 meV lower than the first, and the third 54 meV lower. The closest fit to one threefold level has a split-off energy of 33 meV, with the reverse of the coupling's sign in p orbitals. That doesn't count as a value, since unrelated levels can fit so small an energy by chance.", "Without the coupling, the conduction edge isn't a threefold level that lies clear of the other bands, so it gets no split-off energy.", "The remaining notes are on the crystal's structure and ground state.", "The crystal lies 33 meV per atom above another structure of this formula, one from the Materials Project in space group Pnma."]}, "run_times": {"this_property": ["r²SCAN+SOC single point with band energies (12 atoms, 48 k-points, with a search for the band edges over many further k-points): 18 s on 16 vCPUs (AMD EPYC)."]}}